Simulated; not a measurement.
{"formula": "Rb3Ac3HfO8", "space_group": "R-3m", "property": "band gap", "method": {"name": "HSE06, without phonons or spin–orbit coupling, but for the values that name the coupling", "program": "dft", "known_error": "In our tests on 150 semiconductors to which it gave 1 to 4 eV, HSE06 missed the measured gap by 0.3 eV on average, and was up to about 1 eV too narrow in ionic ones."}, "notes": ["The change that spin–orbit coupling makes to the gap is from HSE06 made self-consistent with it.", "In our tests on 16 gaps under 4 eV, HSE06 with the coupling was 0.2 eV narrower than measured on average, and it can be 1 eV narrower in an ionic crystal."], "structure": {"cell": {"a": 7.421, "c": 19.809}, "sites": [["Rb", "9d", 0.5, 0, 0.5], ["Ac", "9e", 0.5, 0, 0], ["Hf", "3a", 0, 0, 0], ["O", "6c", 0, 0, 0.2707], ["O", "18h", 0.1433, 0.8567, 0.0557]], "relaxed_in": "r²SCAN", "starting_structure": "a calculated one from the Alexandria database"}, "values": {"band_gap_eV": 3.84, "gap_type": "direct", "valence_top_at": "Γ", "conduction_bottom_at": "Γ", "least_direct_gap_eV": 3.84, "band_gap_with_spin_orbit_eV": 3.56, "least_direct_gap_with_spin_orbit_eV": 3.56}, "ground_state": {"method": "r²SCAN", "program": "dft", "energy_above_hull_meV_per_atom": 69, "band_gap_eV": 2.92, "band_gap_with_spin_orbit_eV": 2.66, "magnetic_order": "none"}, "run_times": {"this_property": ["HSE06 single point with band energies (15 atoms, 3×3×3 k-mesh, bands at 3 k-points): 37 s on 32 vCPUs (Intel Xeon).", "HSE06 single point (15 atoms, 16 k-points): 16 s on 16 vCPUs (Intel Xeon).", "HSE06+SOC single point (15 atoms, 16 k-points): 4.9 min on 32 vCPUs (Intel Xeon).", "Together these used 3.0 vCPU-hours."]}}